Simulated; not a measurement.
{"step": "Ru(Me-amd)2* + O* → Ru(CH3NC(CH2)NCH3)(Me-amd)* + OH*", "abbreviations": {"Me-amd": "N,N'-dimethylacetamidinate, C4H9N2"}, "face": "Ru(10-11)", "about": "Part of a network of reactions for the thermal atomic layer deposition of Ru on itself. The slab was cut from the crystal at rev-vdW-DF2's lattice (a = 2.711, c = 4.276 Å), and is 6.5 Å thick, with its lowest 50% of atoms held. In rev-vdW-DF2 its surface energy is 10% above that of the lowest face that was tried, (0001). In rev-vdW-DF2's tests of this slab with Cl, CO and an adatom, a finer k-mesh than the energies' moved an energy of adsorption by up to 0.02 eV (1.0%), a wider cell (where the site was the same) by 0.008 eV (0.4%), and more held layers by 0.09 eV (4.8%), where the percentages are of those energies' mean size.", "method": "Plane-wave PAW DFT in our DFT code. rev-vdW-DF2 made the structures and vibrations, from starts that learned potentials proposed, and r²SCAN+rVV10, optB88-vdW and RPBE are single points on those structures. optB88-vdW is close kin to rev-vdW-DF2, so their agreement shows little, and RPBE has no dispersion, so it binds large fragments too weakly. A star marks what is adsorbed. Each fragment is alone in its cell on a clean face, where a film that grows is crowded and rough. Energies are electronic, with no zero-point energy unless they say so. The slab is Ru96, with its lowest 48 atoms held, in a cell of 1.59 nm² by 22.5 Å, with a dipole correction. Its k-mesh is 2×2 shifted for structures and 2×2 shifted for energies, which are extrapolated from a Gaussian smearing of 0.2 eV. Each energy had a search for lower electronic states. rev-vdW-DF2's also tested for a magnet, and the other methods have spin only where it found one. Wavenumbers are with the slab held still, so by the reduced mass the stretch of a bond to one of its atoms is too low, by up to about half where that atom is much the lighter. Reactants and products are each at their lowest found, and apart, from runs that aren't among those timed here. Atoms count as bonded within 1.22 times the sum of their covalent radii plus 0.1 Å, and hollows of different stacking aren't told apart.", "search": "The learned potential PET-MAD began 18 scans and 40 guesses with the bonds half made, and refined the lowest, which it also tried at 24 other places. Another learned potential climbed from 32 copies of the lowest tops. DFT tried 4 of the lowest paths, and a lower one may exist. Moves between sites and conformers are taken to be faster than the step. One calculator jumped between all these structures, which is the likely cause of any warning on its trajectory's energy.", "known_errors": ["Against 15 barriers of small molecules on Ru, Rh, Ir and NiAl, derived from measurements (three are those of functionals that match molecular beams, one of them RPBE), the mean absolute error was 0.41 eV (46% of the mean size) in rev-vdW-DF2, 0.50 (55%) in r²SCAN+rVV10, 0.35 (39%) in optB88-vdW and 0.16 (18%) in RPBE. On average rev-vdW-DF2 put the 7 from the gas 0.56 eV (77%) too low, the 5 splittings on the surface 0.29 eV (31%) too low and the 3 recombinations 0.28 eV (22%) too high. In rev-vdW-DF2, 29 differences between them of over 0.2 eV (0.87 on average) were 58% off, and 86% had the right sign. So rev-vdW-DF2 missed our pass mark (0.2 eV and 25%, with differences under 50% off and 85% right in sign). RPBE met it. Trends between faces are barely tested. No measured case had a halogen, a precursor or a large ligand, or was on Mo or a silicide.", "In all 26 whole reactions that were checked against tabulated enthalpies (of metal halides, carbonyls and RuO₄), all four methods put the way from the gaseous precursor to the film too far uphill, by a mean 1.6 to 1.9 eV a molecule (47% to 57% of the mean size). Their spread doesn't show this error, and how it's shared among the steps is unknown.", "A random 162 steps were searched again on PET-MAD alone, about three times as hard and from another seed. In rev-vdW-DF2 its top was over 0.1 eV lower (about 14% of a typical barrier) in 24, and that much higher in 11. Only 10 of the lower ones were converged saddles that lead to the products, and those were at most 0.5 eV lower.", "As a test of the program alone, VASP made r²SCAN+rVV10 single points on the same structures for 1099 steps of smaller fragments without spin. Its barriers differed from our DFT code's by a mean 0.004 eV (0.6% of their mean size), and by at most 0.03."], "outcome": "The top is a saddle that was converged on DFT's forces, with a negative curvature along its mode. DFT relaxations from its two sides gave the structures before and after it. Those could stop at 0.05 eV/Å, so either may be a shelf and no true minimum.", "top_above_the_reactants_eV": {"rev-vdW-DF2": 1.44, "r²SCAN+rVV10": 1.43, "optB88-vdW": 1.39, "RPBE": 1.45, "range": "0.06 eV, 4% of their mean size (0.05 eV without RPBE)"}, "reaction_energy_eV": {"rev-vdW-DF2": 0.14, "r²SCAN+rVV10": 0.05, "optB88-vdW": 0.18, "RPBE": 0.27, "range": "0.22 eV, 138% of their mean size (0.13 eV without RPBE)", "signs": "agree"}, "rates": {"about": "By transition-state theory, at kT/h over the highest in free energy of the top and the two sides, with no tunnelling, diffusion or count of equivalent paths. Where two fragments meet, a constant is per site, and is to be multiplied by both coverages. The adsorbate's atoms vibrate harmonically on a rigid slab, with imaginary modes and those under 50 cm⁻¹ raised to that, which understates the entropy of what is loosely bound.", "°C": [200, 300, 400], "forward": {"rev-vdW-DF2_zero_point_change_to_the_top_eV": -0.15, "rev-vdW-DF2_prefactor_over_the_top_at_300_°C_per_s": "1.6e+13", "log10_rate_constant_per_s": {"rev-vdW-DF2": [-0.7, 1.8, 3.6], "r²SCAN+rVV10": [-0.5, 1.9, 3.7], "optB88-vdW": [-0.1, 2.3, 3.9], "RPBE": [-0.7, 1.8, 3.5], "range": [0.6, 0.5, 0.4], "range_without_RPBE": [0.6, 0.5, 0.3]}}, "backward": {"rev-vdW-DF2_zero_point_change_to_the_top_eV": -0.12, "rev-vdW-DF2_prefactor_over_the_top_at_300_°C_per_s": "1.0e+13", "log10_rate_constant_per_s": {"rev-vdW-DF2": [0.4, 2.6, 4.2], "r²SCAN+rVV10": [-0.5, 1.9, 3.6], "optB88-vdW": [1.3, 3.4, 4.8], "RPBE": [1.7, 3.7, 5.1], "range": [2.2, 1.8, 1.5], "range_without_RPBE": [1.8, 1.5, 1.2]}}}, "in_rev-vdW-DF2": {"apart": {"Ru(Me-amd)2*": "Ru to 4 Ru; N to 1 Ru (×4); C to 1 Ru (×2)", "O*": "O to 3 Ru", "Ru(CH3NC(CH2)NCH3)(Me-amd)*": "Ru to 4 Ru; C to 1 Ru (×3); N to 1 Ru (×4)", "OH*": "O to 3 Ru"}, "along_the_path": {"before": {"eV_against_the_top_on_the_structures_mesh": -0.65, "parting_C23–H25_Å": 1.1, "forming_H25–O32_Å": 2.56, "bonded": "Ru to 4 Ru; N to 1 Ru (×4); C to 1 Ru; O to 4 Ru"}, "top": {"eV_against_the_top_on_the_structures_mesh": 0.0, "parting_C23–H25_Å": 1.43, "forming_H25–O32_Å": 1.21, "bonded": "Ru to 4 Ru; N to 1 Ru (×4); C to 1 Ru; O to 3 Ru"}, "after": {"eV_against_the_top_on_the_structures_mesh": -0.19, "parting_C23–H25_Å": 2.06, "forming_H25–O32_Å": 1.0, "bonded": "Ru to 4 Ru; N to 1 Ru (×4); C to 1 Ru; O to 3 Ru"}}, "at_the_top": {"bonds_to_the_slab_Å": {"Ru1–Ru(s)": [2.64, 2.65, 2.74, 2.77], "N6–Ru(s)": [2.09], "C7–Ru(s)": [2.12], "N12–Ru(s)": [2.1], "N21–Ru(s)": [2.18], "N27–Ru(s)": [2.14], "O32–Ru(s)": [2.13, 2.19, 2.29]}, "own_bonds_Å": {"Ru1–N6": 2.05, "C2–N6": 1.46, "N6–C7": 1.48, "C7–C8": 1.51, "Ru1–N12": 2.04, "C7–N12": 1.48, "N12–C13": 1.46, "Ru1–N21": 2.11, "C17–N21": 1.47, "N21–C22": 1.4, "C22–C23": 1.41, "Ru1–N27": 2.07, "C22–N27": 1.4, "N27–C28": 1.47, "H25–O32": 1.21}, "bader_charge_e": -1.3, "bader_charges_e": {"Ru1": 0.7, "C2": 0.32, "N6": -0.96, "C7": 0.42, "C8": 0.01, "N12": -0.96, "C13": 0.32, "C17": 0.32, "N21": -1.03, "C22": 0.72, "C23": -0.16, "N27": -1.04, "C28": 0.32, "O32": -1.01}, "work_function_eV": {"clean": 5.2, "with_it": 3.8}, "d_band_centre_of_the_bonded_atoms_when_clean_eV": -1.37, "largest_move_of_a_slab_atom_Å": 0.14, "wavenumbers_cm-1": "1250i 82 94 99 115 141 150 155 162 178 189 201 207 237 246 248 257 261 267 275 284 308 317 322 331 350 356 362 380 432 440 522 531 541 548 559 609 615 648 719 810 819 891 897 1005 1014 1022 1066 1071 1075 1081 1084 1116 1118 1125 1127 1135 1145 1192 1243 1250 1274 1344 1355 1376 1380 1386 1390 1397 1403 1405 1412 1416 1421 1426 1431 1433 1439 1495 2833 2854 2886 2892 2895 2928 2930 2958 2958 2990 3004 3009 3013 3026 3035 3039 3120", "structure_Å": "Ru1 0.00 0.00 1.82; C2 2.88 0.63 2.79; H3 2.74 1.70 2.57; H4 2.62 0.43 3.84; H5 3.96 0.40 2.64; N6 2.04 -0.15 1.88; C7 2.09 -1.62 1.97; C8 2.88 -2.23 3.11; H9 2.86 -3.33 3.04; H10 3.93 -1.93 3.04; H11 2.49 -1.93 4.10; N12 0.65 -1.93 1.88; C13 0.12 -2.96 2.77; H14 0.27 -2.68 3.83; H15 0.61 -3.94 2.59; H16 -0.95 -3.09 2.57; C17 -0.23 3.06 2.98; H18 0.83 3.22 2.73; H19 -0.32 2.85 4.06; H20 -0.77 4.00 2.74; N21 -0.75 1.94 2.19; C22 -1.99 1.43 2.58; C23 -3.03 2.10 3.25; H24 -2.82 3.11 3.61; H25 -3.93 2.23 2.14; H26 -3.67 1.51 3.90; N27 -2.04 0.09 2.19; C28 -2.94 -0.79 2.93; H29 -4.00 -0.52 2.75; H30 -2.80 -1.82 2.57; H31 -2.73 -0.74 4.01; O32 -4.50 2.24 1.08; Ru(s) 1.91 0.27 -0.16; Ru(s) 0.14 -1.89 -0.16; Ru(s) -0.20 1.99 0.09; Ru(s) -1.96 -0.18 0.06; Ru(s) 2.77 -2.25 0.05; Ru(s) -2.81 2.36 -0.31; Ru(s) -4.76 4.08 0.04; Ru(s) -6.53 1.93 0.05"}}, "notes": ["Whatever has over nine atoms other than H is in a wider cell than the rest. Each energy is taken against its own cell's clean slab."], "run_times": ["a search for a fragment's poses with the learned potential PET-MAD (127 atoms): 993 s on 16 vCPUs (AMD EPYC).", "a search for a step's saddles with the learned potential PET-MAD (128 atoms): 1,679 s on 16 vCPUs (AMD EPYC).", "rev-vdW-DF2 search for a saddle and its ends in our DFT code, with the learned potential PET-MAD choosing the steps, 2 runs (128 atoms): 1,278 to 2,006 s each on 16 vCPUs (AMD EPYC, Intel Xeon).", "rev-vdW-DF2 relaxation of a slab in our DFT code (96 atoms): 107 s on 16 vCPUs (Intel Xeon).", "rev-vdW-DF2 single point on a slab in our DFT code, with a search for lower electronic states, 3 runs (96 to 128 atoms): 80 to 923 s each on 16 vCPUs (AMD EPYC, Intel Xeon).", "r²SCAN+rVV10 single point on a slab in our DFT code, with a search for lower electronic states, 2 runs (96 to 128 atoms): 357 to 538 s each on 16 vCPUs (Intel Xeon).", "optB88-vdW single point on a slab in our DFT code, with a search for lower electronic states, 2 runs (96 to 128 atoms): 49 to 95 s each on 16 vCPUs (AMD EPYC).", "RPBE single point on a slab in our DFT code, with a search for lower electronic states, 2 runs (96 to 128 atoms): 49 to 57 s each on 16 vCPUs (AMD EPYC).", "searches for saddles and their ends with a learned potential, and not DFT (128 atoms): 18 s on one shared H100.", "rev-vdW-DF2 force constants of an adsorbate by finite differences in our DFT code, 6 runs (128 atoms): 918 to 4,051 s each on 16 vCPUs (AMD EPYC, Intel Xeon)."]}